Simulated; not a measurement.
{"title": "First ligand exchange, on hydroxylated α-Al₂O₃(0001), with 15.3 bridging OH per nm²: ZrCp(NMe₂)₃ binds at O–H and loses NMe₂ as HNMe₂", "sort": "first ligand exchange", "process": "Steps of this sort occur in a precursor's half-cycle of atomic layer deposition. These molecules and this surface are one of many combinations that were calculated for comparison, and need not be a working process.", "equation": "O–H* + ZrCp(NMe₂)₃ → O–Zr(C₅H₅)(NMe₂)₂* + HNMe₂", "notation": "A star marks what is bound to the surface. Cp is cyclopentadienyl and NMe₂ is dimethylamido.", "surface": "hydroxylated α-Al₂O₃(0001), with 15.3 bridging OH per nm²", "molecules": ["ZrCp(NMe₂)₃, (cyclopentadienyl)tris(dimethylamido)zirconium", "HNMe₂, dimethylamine"], "series": [{"series": "on several surfaces: ZrCp(NMe₂)₃ binds at X–H and loses NMe₂ as HNMe₂", "what_changes": "the surface", "here": "hydroxylated α-Al₂O₃(0001), with 15.3 bridging OH per nm²"}, {"series": "on hydroxylated α-Al₂O₃(0001), with 15.3 bridging OH per nm²: M(C₅H₅)(NMe₂)₃ binds at O–H and loses NMe₂ as HNMe₂", "what_changes": "the central atom M", "here": "Zr"}, {"series": "on hydroxylated α-Al₂O₃(0001), with 15.3 bridging OH per nm²: a precursor of Zr binds at O–H and loses NMe₂ as HNMe₂", "what_changes": "the rest of the precursor", "here": "ZrCp(NMe₂)₃"}, {"series": "on hydroxylated α-Al₂O₃(0001), with 15.3 bridging OH per nm²: ZrCp(NMe₂)₃ loses one NMe₂ after another, the first as it arrives from the gas", "what_changes": "the number of ligands already lost", "here": 0}], "method": {"slab": "The slab was cut from the bulk crystal, with 4 Al–O₃–Al layers, of which the lowest is held. Each outer Al was replaced by three H. Its back is bare and relaxed. The cell has r²SCAN+rVV10's own lattice constants. For this record DFT relaxed all but the 35 held atoms of the slab's 154 (Al₄₉H₂₁O₈₄), in a periodic cell of 12.58 by 12.58 Å at 120° (1.37 nm²) that is 27.5 Å high.", "dft": "Plane-wave PAW DFT in our DFT code, with a cutoff of 540 eV (around which the plane waves fade out), the Γ point alone, Gaussian smearing of 0.01 eV and a dipole correction. Each gas is one molecule in a box, at the same cutoff. Structures were converged on r²SCAN+rVV10's own forces, to 0.03 eV/Å unless a doubt says otherwise, by our optimiser, in which a learned potential only chooses the next point. Each energy is then a single point with a search for lower electronic states, magnetic ones included. The values in HSE06-D3(BJ), rev-vdW-DF2, RPBE and ωB97M-V are such single points on r²SCAN+rVV10's structures, and not those methods' own minima or saddles. RPBE has no dispersion term, so can put a state that dispersion binds, as it does a large adsorbed molecule, far too high.", "search": "Paths were searched with the potential PET-MAD (PET-MAD-S 1.6, learned from r²SCAN without spin), with D3(BJ) added. From 28 choices of reacting atoms it relaxed 208 poses with the bonds half made, tried to climb from 32 of them to saddles, and drove the bonds from 20 other starts, and found 26 paths, repeats included. The choices were of these sorts: at an OH bonded to two Al, with that group's own hydrogen; at an OH bonded to two Al, with the proton of a neighbour, an OH bonded to two Al; at an OH bonded to two Al, with that group's own hydrogen, from a start that also touches an OH bonded to two Al. A second learned potential made 192 further searches for saddles and relaxed 200 poses of the adsorbed gas. One of the lowest paths was then tried in DFT. Each saddle has a negative curvature in DFT, and was followed down on both sides. A lower path, or another reaction altogether, may exist. Any barrier between the gas and the path's start wasn't searched for in DFT.", "zero_point_terms": "They are harmonic, from the vibrations of 14 atoms at and around the reacting bonds, with all the others held. Each is for r²SCAN+rVV10's own states, and needn't suit a method whose value is between others. None is given for a value whose free molecule isn't wholly among those atoms.", "warnings": "The optimiser's points go through the program's interface for dynamics, which can warn of a trajectory's energy whenever the search jumps to an unrelated structure. A real change of electronic state at a given structure shows against its single point, and is then listed as a doubt."}, "known_errors": ["This sort of step missed our check against measurements. Against 4 measured apparent activation energies, of silanes with silica's OH and of water with Al–CH₃, with zero-point terms added, r²SCAN+rVV10 was off by 0.27 eV on average (31% of their mean size), and too low in 2. On the same structures the error was 0.26 eV (30%) in HSE06-D3(BJ), 0.28 eV (33%) in rev-vdW-DF2, 0.48 eV (56%) in RPBE. Of 5 differences over 0.3 eV between those cases, r²SCAN+rVV10 had the right sign in 3, and was off by 0.45 eV (55%) on average. One reference was measured in supercritical CO₂, and one is our slope through two measured rates. No barrier of a metal precursor, or on a nitride, was checked. As a rough test of energies, one molecule's ligand exchanges in r²SCAN+rVV10 released this share of a whole cycle's measured heat, which includes the film's condensation: 72% for Al₂O₃.", "In 97 random steps of this kind, searched with one potential, a second search with twice the tries found a path more than 0.1 eV lower, or one with no barrier, in 16, where barriers averaged 0.9 eV. Three slower ones hadn't ended, and neither search can find a mechanism that wasn't among its routes.", "On our structures, mostly of non-metals, VASP's single points repeated 133 of r²SCAN+rVV10's barriers to 0.008 eV on average (1% of their mean size), and 159 reaction energies to 0.012 eV (1%). A finer k-mesh moved such values by under 0.01 eV on average (under 1%), and by 0.17 eV at most.", "Energies are electronic ones, extrapolated to no smearing, with no zero-point, thermal or entropy terms and no spin–orbit coupling. They hold for this slab and coverage, and the slab's size wasn't varied for this case."], "doubts": ["Some of these results are doubtful; see the notes after them."], "reacting_bonds": {"site_and_mechanism": "at an OH bonded to two Al, with that group's own hydrogen", "bonds_to_form": ["H151–N167", "Zr155–O128"], "bonds_to_break": ["O128–H151"], "bonds_free_to_break_or_stay": ["Zr155–N167"]}, "outcome": "One saddle was found on the path.", "values": [{"quantity": "barrier", "definition": "The energy of the saddle less that of the adsorbed complex. The path itself starts 0.09 eV above the latter, and no barrier between those two was calculated.", "eV": {"r²SCAN+rVV10": 1.11, "HSE06-D3(BJ)": 1.2, "rev-vdW-DF2": 1.09, "RPBE": 1.78, "ωB97M-V": 1.2}, "agreement": "The slab's 4 methods with dispersion span 0.11 eV, or 10% of r²SCAN+rVV10's value.", "zero_point_term_to_add_eV": {"r²SCAN+rVV10": -0.13}}, {"quantity": "saddle's energy from the gas", "definition": "The energy of the saddle less that of the reactants apart. It's negative where the saddle lies below the gas's level.", "eV": {"r²SCAN+rVV10": 0.07, "HSE06-D3(BJ)": 0.04, "rev-vdW-DF2": 0.24, "RPBE": 2.56, "ωB97M-V": 0.06}, "agreement": "The slab's 4 methods with dispersion agree on the sign, and span 0.20 eV. RPBE, without dispersion, has the same sign as r²SCAN+rVV10."}, {"quantity": "reverse barrier", "definition": "The energy of the saddle less that of the path's end.", "eV": {"r²SCAN+rVV10": 0.39, "HSE06-D3(BJ)": 0.41, "rev-vdW-DF2": 0.36, "RPBE": 0.35, "ωB97M-V": 0.52}, "agreement": "The slab's 4 methods with dispersion span 0.16 eV, or 41% of r²SCAN+rVV10's value.", "zero_point_term_to_add_eV": {"r²SCAN+rVV10": -0.17}}, {"quantity": "largest rise", "definition": "Each method's own largest rise from one state to a later one, between the reactants and the products, among the states that it calculated. In r²SCAN+rVV10 it's from the adsorbed complex to the saddle.", "eV": {"r²SCAN+rVV10": 1.11, "HSE06-D3(BJ)": 1.2, "rev-vdW-DF2": 1.09, "RPBE": 2.56, "ωB97M-V": 1.2}, "agreement": "The slab's 4 methods with dispersion span 0.11 eV, or 10% of r²SCAN+rVV10's value.", "zero_point_term_to_add_eV": {"r²SCAN+rVV10": -0.13}}, {"quantity": "adsorption energy", "definition": "The energy of the adsorbed complex less that of the reactants apart. It's negative where the gas binds, before it reacts. Only places near the reacting sites were searched.", "eV": {"r²SCAN+rVV10": -1.04, "HSE06-D3(BJ)": -1.16, "rev-vdW-DF2": -0.86, "RPBE": 0.78, "ωB97M-V": -1.15}, "agreement": "The slab's 4 methods with dispersion agree on the sign, and span 0.30 eV, or 29% of r²SCAN+rVV10's value. RPBE, without dispersion, has the opposite sign to r²SCAN+rVV10."}, {"quantity": "reaction energy", "definition": "The energy of the products apart less that of the reactants apart. It's negative where the step releases energy. The surface after was relaxed from this path's end, and may not be in its lowest form.", "eV": {"r²SCAN+rVV10": -0.72, "HSE06-D3(BJ)": -0.91, "rev-vdW-DF2": -0.57, "RPBE": 0.82, "ωB97M-V": -0.84}, "agreement": "The slab's 4 methods with dispersion agree on the sign, and span 0.34 eV, or 47% of r²SCAN+rVV10's value. RPBE, without dispersion, has the opposite sign to r²SCAN+rVV10."}, {"quantity": "reaction energy to the lowest product found", "definition": "The same equation's energy, to the lowest product of a separate search over sites and conformers, which a learned potential proposed and DFT relaxed. No path to that product was calculated. This case's series take this value. Its route or site, before it relaxed: at an OH bonded to two Al, with that group's own hydrogen. In it O114 is bonded to Al110, Al100 and Zr155.", "eV": {"r²SCAN+rVV10": -1.34, "HSE06-D3(BJ)": -1.55, "rev-vdW-DF2": -1.09, "RPBE": 0.82, "ωB97M-V": -1.54}, "agreement": "The slab's 4 methods with dispersion agree on the sign, and span 0.46 eV, or 34% of r²SCAN+rVV10's value. RPBE, without dispersion, has the opposite sign to r²SCAN+rVV10."}, {"quantity": "reaction energy before anything leaves", "definition": "The energy of the path's end less that of the reactants apart.", "eV": {"r²SCAN+rVV10": -0.32, "HSE06-D3(BJ)": -0.37, "rev-vdW-DF2": -0.13, "RPBE": 2.21, "ωB97M-V": -0.47}, "agreement": "The slab's 4 methods with dispersion agree on the sign, and span 0.34 eV, or 106% of r²SCAN+rVV10's value. RPBE, without dispersion, has the opposite sign to r²SCAN+rVV10."}, {"quantity": "desorption energy of what leaves", "definition": "The energy of the products apart less that of the path's end. It includes the surface's relaxation afterwards, and no barrier to it was searched for.", "eV": {"r²SCAN+rVV10": -0.4, "HSE06-D3(BJ)": -0.54, "rev-vdW-DF2": -0.44, "RPBE": -1.39, "ωB97M-V": -0.38}, "agreement": "The slab's 4 methods with dispersion agree on the sign, and span 0.16 eV, or 40% of r²SCAN+rVV10's value. RPBE, without dispersion, has the same sign as r²SCAN+rVV10.", "zero_point_term_to_add_eV": {"r²SCAN+rVV10": -0.1}}], "rate_constants": {"about": "log₁₀ of rates in s⁻¹ over one saddle at one site, by harmonic transition-state theory. Each takes its method's energies, and r²SCAN+rVV10's quantum vibrations of the atoms that the zero-point terms cover, with those under 50 cm⁻¹ raised to that. The spread is that of the methods with dispersion. It isn't the whole error, since tunnelling, other paths, anharmonic motion and the other atoms' entropy are left out. None is given where a barrier is too low for the theory, or from a molecule that the method binds by under 3kT. They haven't been checked against measurements, and aren't rates of growth or etching.", "tables": [{"of": "From the adsorbed complex over the saddle. The molecule can desorb instead, so this doesn't rank gases by how readily they react.", "rates": [{"celsius": 100, "log10_per_second": {"r²SCAN+rVV10": -0.6, "HSE06-D3(BJ)": -1.8, "rev-vdW-DF2": -0.4, "RPBE": null, "ωB97M-V": -1.9}, "spread_in_decades": 1.5}, {"celsius": 200, "log10_per_second": {"r²SCAN+rVV10": 2.2, "HSE06-D3(BJ)": 1.3, "rev-vdW-DF2": 2.4, "RPBE": null, "ωB97M-V": 1.2}, "spread_in_decades": 1.2}, {"celsius": 300, "log10_per_second": {"r²SCAN+rVV10": 4.1, "HSE06-D3(BJ)": 3.3, "rev-vdW-DF2": 4.3, "RPBE": null, "ωB97M-V": 3.3}, "spread_in_decades": 1.0}, {"celsius": 400, "log10_per_second": {"r²SCAN+rVV10": 5.4, "HSE06-D3(BJ)": 4.8, "rev-vdW-DF2": 5.6, "RPBE": null, "ωB97M-V": 4.7}, "spread_in_decades": 0.9}]}]}, "notes": ["DFT's first path began with a bond already parted or formed, and the way there raised its top to +0.29 eV from the reactants apart in r²SCAN+rVV10. It then tried the proposed paths that start whole and whose saddles lay below that. This record gives the second path. The first's last energy is -0.92 eV."], "states": {"about": "All of these are r²SCAN+rVV10's, unless a key names another method. An atom's number is its place in the cell, and a bonded neighbour is any atom within about 1.3 times the sum of the covalent radii, which at a saddle can be a mere contact. Energies count from the surface before the step, with any arriving gas far away. An imaginary wavenumber is from DFT's curvature along a direction that the optimiser's model gave, so its size is a lower limit. Stiff vibrations are the harmonic ones above 1300 cm⁻¹, of the atoms around the reacting bonds alone. A slab's gap and edges are those of the whole thin slab at its k-points, surface states and underside included, so they aren't the material's own. Where a molecule has no bound empty level, its LUMO is a state of its box. The dipole is the whole cell's, and is positive where its positive end is on top.", "in_order": [{"state": "the surface before the step", "is": "a minimum", "lengths_Å": {"O128–H151": 0.97}, "stiff_vibrations_per_cm": [3614], "bonded_neighbours_Å": {"O128": "H151 0.97, Al109 1.82, Al100 1.93", "H151": "O128 0.97"}, "bader_charges_e": {"O128": -1.5, "H151": 0.62}, "gap_eV": {"r²SCAN+rVV10": 5.0, "HSE06-D3(BJ)": 5.69}, "band_edges_from_the_vacuum_eV": {"r²SCAN+rVV10": {"highest_filled": -5.57, "lowest_empty": -0.57}, "HSE06-D3(BJ)": {"highest_filled": -6.32, "lowest_empty": -0.63}}, "dipole_e_Å": 0.84}, {"state": "the arriving gas", "is": "a molecule of ZrC₁₁H₂₃N₃", "lengths_Å": {"Zr155–N167": 2.06}, "bonded_neighbours_Å": {"Zr155": "N185 2.06, N167 2.06, N176 2.07, C159 2.54, C160 2.56, C158 2.57, C157 2.59, C156 2.59", "N167": "C168 1.44, C166 1.46, Zr155 2.06"}, "bader_charges_e": {"Zr155": 2.31, "N167": -1.24}, "homo_lumo_gap_eV": {"r²SCAN+rVV10": 3.54, "HSE06-D3(BJ)": 4.41}}, {"state": "the adsorbed complex", "is": "a minimum off the path, the lowest that was found with the gas whole, which may lie at another site", "energy_eV": -1.04, "lengths_Å": {"Zr155–N167": 2.1, "H172–H145": 1.86, "Zr155–H141": 3.09}, "bonded_neighbours_Å": {"H141": "O121 0.96", "H145": "O125 0.96", "Zr155": "N185 2.07, N176 2.09, N167 2.10, C158 2.52, C157 2.52, C159 2.53, C160 2.55, C156 2.55", "N167": "C168 1.45, C166 1.46, Zr155 2.10", "H172": "C168 1.10"}, "bader_charges_e": {"H141": 0.56, "H145": 0.58, "Zr155": 2.3, "N167": -1.24, "H172": -0.02, "sum over the atoms from the gas": 0.04}, "gap_eV": {"r²SCAN+rVV10": 3.64, "HSE06-D3(BJ)": 4.5}, "dipole_e_Å": 0.9}, {"state": "the path's start", "is": "a minimum", "energy_eV": -0.95, "lengths_Å": {"H151–N167": 3.57, "Zr155–O128": 4.07, "O128–H151": 0.96, "Zr155–N167": 2.07}}, {"state": "the saddle", "is": "a saddle", "energy_eV": 0.07, "lengths_Å": {"H151–N167": 1.3, "Zr155–O128": 2.32, "O128–H151": 1.24, "Zr155–N167": 2.32}, "angles_deg": {"O128–H151–N167": 151, "Zr155–N167–H151": 72, "H151–O128–Zr155": 73, "N167–Zr155–O128": 64}, "imaginary_wavenumber_per_cm": 1139, "bonded_neighbours_Å": {"O128": "H151 1.24, Al109 1.89, Zr155 2.32", "H151": "O128 1.24, N167 1.30, Zr155 2.29", "Zr155": "N185 2.09, N176 2.12, N167 2.32, H151 2.29, O128 2.32, C159 2.55, C160 2.56, C156 2.57, C158 2.58, C157 2.60", "N167": "H151 1.30, C168 1.45, C166 1.46, Zr155 2.32"}, "bader_charges_e": {"O128": -1.47, "H151": 0.54, "Zr155": 2.36, "N167": -1.23}, "gap_eV": {"r²SCAN+rVV10": 3.01, "HSE06-D3(BJ)": 3.91}, "dipole_e_Å": 0.58, "other_bonds_since_the_reactants": "Al100–O128 parted"}, {"state": "the path's end", "is": "a minimum", "energy_eV": -0.32, "lengths_Å": {"H151–N167": 1.03, "Zr155–O128": 2.11, "O128–H151": 2.04, "Zr155–N167": 2.46}, "bonded_neighbours_Å": {"O128": "Al109 1.86, Zr155 2.11", "H151": "N167 1.03", "Zr155": "O128 2.11, N185 2.12, N176 2.17, N167 2.46, C159 2.56, C158 2.58, C156 2.58, C160 2.59, C157 2.61", "N167": "H151 1.03, C168 1.47, C166 1.48, Zr155 2.46"}, "bader_charges_e": {"O128": -1.48, "H151": 0.44, "Zr155": 2.38, "N167": -1.13}, "gap_eV": {"r²SCAN+rVV10": 2.94, "HSE06-D3(BJ)": 3.81}, "dipole_e_Å": 0.51, "other_bonds_since_the_reactants": "Al100–O128 parted"}, {"state": "the surface after the step", "is": "a minimum", "lengths_Å": {"Zr155–O128": 1.99}, "bonded_neighbours_Å": {"O128": "Al109 1.84, Al100 2.16, Zr155 1.99", "Zr155": "O128 1.99, N176 2.05, N185 2.11, C160 2.58, C159 2.59, C156 2.62, C158 2.65, C157 2.69"}, "bader_charges_e": {"O128": -1.47, "Zr155": 2.37}, "gap_eV": {"r²SCAN+rVV10": 3.41, "HSE06-D3(BJ)": 4.34}, "band_edges_from_the_vacuum_eV": {"r²SCAN+rVV10": {"highest_filled": -4.91, "lowest_empty": -1.5}, "HSE06-D3(BJ)": {"highest_filled": -5.45, "lowest_empty": -1.1}}, "dipole_e_Å": 0.83}, {"state": "the leaving gas", "is": "a molecule of C₂H₇N", "lengths_Å": {"H151–N167": 1.01}, "bonded_neighbours_Å": {"H151": "N167 1.01", "N167": "H151 1.01, C168 1.45, C166 1.45"}, "bader_charges_e": {"H151": 0.34, "N167": -1.03}, "homo_lumo_gap_eV": {"r²SCAN+rVV10": 5.15, "HSE06-D3(BJ)": 5.6}}]}, "structures": {"about": "Positions in Å of the reacting groups and the atoms that hold them, with the vacuum along +z. The slab is periodic in its plane, so two bonded atoms may be printed a cell apart. The minima and saddles are r²SCAN+rVV10's.", "the path's start": "Al100 1.80 5.18 11.40; Al109 3.55 3.10 11.70; O128 3.15 4.59 12.65; H151 3.98 5.08 12.67; Zr155 2.39 3.33 16.45; C156 3.06 0.94 17.07; C157 2.69 0.87 15.70; C158 1.31 1.16 15.60; C159 0.83 1.41 16.91; C160 1.91 1.27 17.82; H161 4.05 0.78 17.47; H162 3.36 0.60 14.89; H163 0.72 1.21 14.69; H164 -0.19 1.67 17.18; H165 1.87 1.40 18.89; C166 4.62 5.09 15.87; N167 4.36 3.66 15.92; C168 5.60 2.91 15.88; H169 5.32 5.40 16.66; H170 5.04 5.41 14.91; H171 3.70 5.67 16.02; H172 6.18 3.05 16.81; H173 6.26 3.22 15.06; H174 5.40 1.84 15.76; C175 1.25 4.50 19.03; N176 2.47 4.28 18.28; C177 3.62 4.29 19.15; H178 1.10 3.75 19.82; H179 1.26 5.49 19.52; H180 0.38 4.47 18.37; H181 3.72 5.25 19.67; H182 3.55 3.51 19.94; H183 4.53 4.11 18.59; C184 0.83 5.93 15.79; N185 0.79 4.47 15.65; C186 -0.61 4.07 15.56; H187 0.35 6.26 16.73; H188 0.30 6.42 14.97; H189 1.85 6.31 15.81; H190 -1.14 4.19 16.52; H191 -1.14 4.69 14.83; H192 -0.69 3.02 15.26", "the saddle": "Al100 1.67 5.23 11.23; Al109 3.56 3.22 11.92; O128 3.27 4.34 13.43; H151 4.28 4.57 14.10; Zr155 2.69 4.04 15.65; C156 3.63 1.90 16.73; C157 3.09 1.48 15.48; C158 1.69 1.66 15.53; C159 1.37 2.19 16.81; C160 2.56 2.31 17.55; H161 4.67 1.88 17.01; H162 3.67 1.03 14.68; H163 0.97 1.45 14.74; H164 0.38 2.44 17.16; H165 2.65 2.69 18.55; C166 5.12 6.18 15.41; N167 4.86 4.75 15.25; C168 6.05 3.97 15.57; H169 5.38 6.44 16.44; H170 5.94 6.52 14.76; H171 4.24 6.76 15.12; H172 6.31 4.02 16.63; H173 6.94 4.31 15.02; H174 5.91 2.91 15.32; C175 1.74 5.40 18.29; N176 2.88 5.17 17.43; C177 4.06 5.18 18.27; H178 1.72 4.69 19.15; H179 1.76 6.41 18.73; H180 0.80 5.28 17.76; H181 4.22 6.18 18.72; H182 3.96 4.48 19.12; H183 4.95 4.91 17.73; C184 0.80 6.36 15.40; N185 0.80 4.90 15.35; C186 -0.55 4.41 15.49; H187 0.36 6.72 16.34; H188 0.23 6.78 14.57; H189 1.81 6.77 15.35; H190 -0.95 4.58 16.51; H191 -1.22 4.93 14.79; H192 -0.60 3.34 15.29", "the path's end": "Al100 1.66 5.23 11.23; Al109 3.55 3.27 11.97; O128 3.24 4.38 13.42; H151 4.96 5.08 14.27; Zr155 2.86 4.21 15.49; C156 4.02 2.16 16.55; C157 3.39 1.66 15.39; C158 1.99 1.78 15.58; C159 1.77 2.34 16.87; C160 3.02 2.55 17.47; H161 5.09 2.19 16.73; H162 3.89 1.20 14.55; H163 1.21 1.50 14.88; H164 0.81 2.57 17.30; H165 3.19 2.97 18.45; C166 5.20 6.68 15.46; N167 5.09 5.22 15.28; C168 6.35 4.56 15.64; H169 5.47 6.92 16.48; H170 5.95 7.09 14.77; H171 4.24 7.15 15.23; H172 6.47 4.51 16.72; H173 7.22 5.11 15.24; H174 6.39 3.55 15.24; C175 1.80 5.47 18.16; N176 2.97 5.39 17.30; C177 4.10 5.58 18.17; H178 1.88 4.76 19.01; H179 1.69 6.47 18.61; H180 0.88 5.23 17.63; H181 4.15 6.60 18.58; H182 4.05 4.90 19.04; H183 5.05 5.37 17.68; C184 0.73 6.34 15.36; N185 0.86 4.88 15.29; C186 -0.43 4.27 15.52; H187 0.31 6.66 16.32; H188 0.08 6.71 14.56; H189 1.70 6.84 15.25; H190 -0.77 4.40 16.56; H191 -1.20 4.74 14.88; H192 -0.41 3.20 15.30"}, "notes_on_the_results": {"doubts": ["What leaves is still bonded at the path's end (Zr155–N167), yet its leaving costs little or nothing. The surface's rearrangement afterwards probably hides that cost, so the desorption energy and the largest rise may be far too low."]}, "run_times": ["search for the step's paths with the learned potential PET-MAD and D3(BJ) (192 atoms): 6,185 s on 16 vCPUs (Intel Xeon).", "first guesses at the step's saddles with the learned potential PET-MAD and D3(BJ) (192 atoms): 735 s on 16 vCPUs (Intel Xeon).", "searches for saddles and their ends with a learned potential, and not DFT, 3 runs (192 atoms): 37 to 370 s each on one shared H100.", "turning groups about their bonds, with no energies: 3 s on 4 vCPUs (AMD EPYC).", "relaxations with a learned potential, and not DFT, 2 runs (182 to 192 atoms): 60 to 66 s each on one shared H100.", "checks of the proposed structures with the learned potential PET-MAD and D3(BJ), 2 runs (192 atoms): 100 to 590 s each on 8 vCPUs (AMD EPYC, Intel Xeon).", "r²SCAN+rVV10 relaxation in our DFT code, with the learned potential PET-MAD choosing the steps, 11 runs (154 to 192 atoms): 34 to 263 s each on 16 vCPUs (AMD EPYC, Intel Xeon).", "r²SCAN+rVV10 single point in our DFT code, with a search for lower electronic states, 19 runs (154 to 192 atoms): 51 to 214 s each on 16 vCPUs (AMD EPYC, Intel Xeon).", "r²SCAN+rVV10 relaxation of a molecule in our DFT code, with the learned potential PET-MAD choosing the steps (38 atoms): 38 s on 16 vCPUs (AMD EPYC).", "r²SCAN+rVV10 single point of a molecule in our DFT code, with a search for lower electronic states (38 atoms): 39 s on 16 vCPUs (AMD EPYC).", "r²SCAN+rVV10 search for saddles and their ends in our DFT code, with the learned potential PET-MAD choosing the steps, 4 runs (192 atoms): 640 to 2,400 s each on 16 vCPUs (AMD EPYC, Intel Xeon).", "search for the lowest product with the learned potential PET-MAD and D3(BJ) (192 atoms): 701 s on 16 vCPUs (Intel Xeon).", "r²SCAN+rVV10 relaxation of a molecule in our DFT code, with the learned potential PET-MAD choosing the steps, 3 runs (10 atoms): 21 to 36 s each on 8 vCPUs (AMD EPYC, Intel Xeon).", "r²SCAN+rVV10 single point of a molecule in our DFT code, with a search for lower electronic states, 3 runs (10 atoms): 19 to 32 s each on 8 vCPUs (AMD EPYC, Intel Xeon).", "rev-vdW-DF2 single point in our DFT code, with a search for lower electronic states, 2 runs (154 to 182 atoms): 34 to 57 s each on 16 vCPUs (AMD EPYC).", "RPBE single point in our DFT code, with a search for lower electronic states, 2 runs (154 to 182 atoms): 23 to 60 s each on 16 vCPUs (AMD EPYC).", "HSE06-D3(BJ) single point in our DFT code, with a search for lower electronic states, 2 runs (154 to 182 atoms): 15 to 17 s each on one H200.", "ωB97M-V single point in our DFT code, with a search for lower electronic states, 2 runs (154 to 182 atoms): 31 s each on one H200.", "rev-vdW-DF2 single point of a molecule in our DFT code, with a search for lower electronic states (38 atoms): 43 s on 16 vCPUs (Intel Xeon).", "RPBE single point of a molecule in our DFT code, with a search for lower electronic states (38 atoms): 23 s on 16 vCPUs (Intel Xeon).", "HSE06-D3(BJ) single point of a molecule in our DFT code, with a search for lower electronic states (38 atoms): 10 s on one H200.", "ωB97M-V single point of a molecule in our DFT code, with a search for lower electronic states (38 atoms): 20 s on one H200.", "rev-vdW-DF2 single point of a molecule in our DFT code, with a search for lower electronic states, 2 runs (10 atoms): 15 to 26 s each on 8 vCPUs (AMD EPYC).", "RPBE single point of a molecule in our DFT code, with a search for lower electronic states, 2 runs (10 atoms): 8 to 14 s each on 8 vCPUs (AMD EPYC).", "HSE06-D3(BJ) single point of a molecule in our DFT code, with a search for lower electronic states, 2 runs (10 atoms): 19 to 33 s each on 8 vCPUs (AMD EPYC, Intel Xeon).", "ωB97M-V single point of a molecule in our DFT code, with a search for lower electronic states, 2 runs (10 atoms): 45 to 68 s each on 8 vCPUs (AMD EPYC).", "rev-vdW-DF2 single points on 5 structures in our DFT code, with a search for lower electronic states (192 atoms): 325 s on 16 vCPUs (AMD EPYC).", "RPBE single points on 5 structures in our DFT code, with a search for lower electronic states (192 atoms): 207 s on 16 vCPUs (AMD EPYC).", "HSE06-D3(BJ) single points on 5 structures in our DFT code, with a search for lower electronic states (192 atoms): 65 s on one H200.", "ωB97M-V single points on 5 structures in our DFT code, with a search for lower electronic states (192 atoms): 139 s on one H200.", "r²SCAN+rVV10 force constants by finite differences in our DFT code, 12 runs (38 to 192 atoms): 256 to 1,218 s each on 16 vCPUs (AMD EPYC, Intel Xeon).", "r²SCAN+rVV10 force constants by finite differences in our DFT code, 2 runs (10 atoms): 179 to 313 s each on 8 vCPUs (AMD EPYC, Intel Xeon).", "rev-vdW-DF2 single points on 4 structures in our DFT code, with a search for lower electronic states (192 atoms): 247 s on 16 vCPUs (AMD EPYC).", "RPBE single points on 4 structures in our DFT code, with a search for lower electronic states (192 atoms): 228 s on 16 vCPUs (AMD EPYC).", "HSE06-D3(BJ) single points on 4 structures in our DFT code, with a search for lower electronic states (192 atoms): 64 s on one H200.", "ωB97M-V single points on 4 structures in our DFT code, with a search for lower electronic states (192 atoms): 99 s on one H200."]}